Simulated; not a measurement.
{"formula": "Pb2O3", "space_group": "P2_1/c", "property": "relaxed structure and ground state", "method": {"name": "r²SCAN+D3", "program": "dft", "in_general": "The crystal is relaxed with density functional theory in a plane-wave PAW code, using r²SCAN+D3, with spin. That is r²SCAN, a meta-GGA functional, with the D3(BJ) correction for dispersion forces. DFT starts from a learned potential's guess (PET-MAD or PET-OMat) where that lies near the starting structure, and from the starting structure too where the guess goes far. A few collinear magnetic orders are tried wherever a moment survives, and the relaxation keeps the starting symmetry unless such an order lowers it. All this is at 0 K, for perfectly ordered crystals, without zero-point energy, spin–orbit coupling or a Hubbard U. D3 adds an attraction between pairs of atoms, whose strength goes by their elements and their numbers of neighbours. It is used with Becke–Johnson damping and without its three-body term. D4 has one, but its pair terms differ too, since they depend on charges and have other fitted numbers. In the binding between layers, chains or molecules, that difference outweighed the triples in about half of 38 crystals that we compared. For some elements the pairs' strength can change abruptly with the number of neighbours, which put steps of up to 75 meV per atom in the energies of their measured crystals as we scaled the cells. Such steps turned up with Cr, Mn, Fe, Co, Ni, Ge, Mo, Tc, Ru, Pd, In, Sn, W, Re, Tl and Pb, though seldom with some of them.", "caveats": ["Spin–orbit coupling, which is left out, may narrow this gap. In our tests on 186 insulators with lead, pooled over methods from PBE and r²SCAN to hybrids and G₀W₀, it took 0.3 eV off the gap in the median, and up to 1.4."]}, "notes": ["The dispersion term of r²SCAN+D3 can change abruptly with an atom's number of neighbours. As we scaled measured crystals' cells, this put steps of up to 6 meV per atom in the energies of some with Pb. We didn't check this crystal or its elements' references for such a step. One could make its cell and energy wrong."], "values": {"volume_Å3_per_atom": 15.4, "density_g_per_cm3": 9.97, "formation_energy_eV_per_atom": -1.13, "band_gap_eV": 1.43, "least_direct_gap_eV": 1.54, "magnetic_order": "none"}, "structure": {"cell": {"a": 7.565, "b": 5.652, "c": 7.834, "beta": 113.1}, "sites": [["Pb", "4e", 0.0881, 0.2457, 0.1171], ["Pb", "4e", 0.389, 0.7408, 0.8537], ["O", "4e", 0.0653, 0.0685, 0.3594], ["O", "4e", 0.1913, 0.5903, 0.5505], ["O", "4e", 0.3692, 0.1268, 0.7651]], "relaxed_in": "r²SCAN+D3", "starting_structure": "a calculated one from the Materials Project", "before_relaxation": {"space_group": "P2_1/c", "cell": {"a": 7.601, "b": 5.681, "c": 7.851, "beta": 112.93}, "sites": [["Pb", "4e", 0.0886, 0.2456, 0.1171], ["Pb", "4e", 0.3877, 0.7417, 0.8539], ["O", "4e", 0.0663, 0.0675, 0.3596], ["O", "4e", 0.1906, 0.5912, 0.5504], ["O", "4e", 0.3687, 0.1269, 0.7651]]}}, "notes_on_the_results": {"notes": ["Relaxed Pb₂O₃: space group P2_1/c, 20 atoms in the primitive cell, 15.40 Å³ per atom, 9.97 g/cm³", "Neighbours: Pb1 has 6 O at 2.11 to 2.22 Å [PbO₆ octahedron, angles 80 to 97°]. Pb2 has 5 O at 2.28 to 2.92 Å [1 more O at 3.02 Å]. O1 has 3 Pb (2 at 2.21 and 1 at 2.22 Å). O2 has 4 Pb (2 at 2.19, 1 at 2.41 and 1 at 2.71 Å). O3 has 4 Pb (3 at 2.11 to 2.44 and 1 at 2.92 Å). The shortest Pb–Pb distance is 3.31 Å.", "Formation energy: −1.130 eV per atom, from fcc Pb (space group Fm-3m) and O₂ molecules.", "Magnetism: no moments survive from a start with parallel spins.", "Band gap (r²SCAN+D3): 1.43 eV, indirect, from a point near k = (0, 0.22, 0) to the zone-boundary point k = (0.5, 0, 0). The least direct gap is 1.54 eV, at the zone-boundary point k = (0.5, 0, 0). Spin–orbit coupling, which is left out, may narrow this gap. In our tests on 186 insulators with lead, pooled over methods from PBE and r²SCAN to hybrids and G₀W₀, it took 0.3 eV off the gap in the median, and up to 1.4. Here k is in the reciprocal axes of the conventional cell."]}, "run_times": {"this_calculation": ["r²SCAN+D3 single point (20 atoms, 36 k-points, spin-polarised): 25 s on 4 vCPUs (AMD EPYC).", "r²SCAN+D3 single point (20 atoms, 120 k-points): 5 s on 16 vCPUs (AMD EPYC).", "r²SCAN+D3 relaxation (20 atoms, 36 k-points, 9 steps): 6 s on 16 vCPUs (AMD EPYC).", "r²SCAN+D3 single point with band energies, 2 runs (20 atoms, 36 k-points): 8 s (bands at 33 k-points) and 14 s (bands at 94 k-points) on 16 vCPUs (Intel Xeon).", "s-dftd3, D3 dispersion energies at several volumes (20 atoms): 1 s on 4 vCPUs (Intel Xeon).", "Together these used 11 vCPU-minutes."]}}